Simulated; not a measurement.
{"formula": "Ca3Au4Zn4", "space_group": "Immm", "property": "electric field gradients and quadrupole couplings", "method": {"name": "r²SCAN", "program": "dft", "known_error": "These runs use's own PAW data, which differ from the ground state's."}, "notes": ["The gradients are for atoms at rest. Vzz is the tensor's principal value of largest size. A coupling is the size of eQVzz/h, for the isotope's tabulated quadrupole moment Q (Stone, IAEA, INDC(NDS)-0833, 2021). A site's number counts its element's sites in the structure's order.", "Spin–orbit coupling is left out, which can move the gradients at and beside Au. In our tests it moved some heavy elements' by next to nothing, and Bi's in Bi₂Se₃ by over half."], "caution": "Some of these results are doubtful; see the notes after them.", "values": {"sites": {"Ca1": {"Vzz_1e21_V_per_m2": -1.16, "asymmetry": 0.67, "isotope": "43Ca", "quadrupole_coupling_size_MHz": 1.14, "highest_NQR_line_MHz": 0.233}, "Ca2": {"Vzz_1e21_V_per_m2": 1.28, "asymmetry": 0.92, "isotope": "43Ca", "quadrupole_coupling_size_MHz": 1.27, "highest_NQR_line_MHz": 0.247}, "Au1": {"Vzz_1e21_V_per_m2": 25.6, "asymmetry": 0.13, "Vzz_axis": "along a", "isotope": "197Au", "quadrupole_coupling_size_MHz": 339, "highest_NQR_line_MHz": 170}, "Au2": {"Vzz_1e21_V_per_m2": 12.7, "asymmetry": 0.87, "Vzz_axis": "along a", "isotope": "197Au", "quadrupole_coupling_size_MHz": 169, "highest_NQR_line_MHz": 94.4}, "Zn1": {"Vzz_1e21_V_per_m2": 1.33, "asymmetry": 0.27, "isotope": "67Zn", "quadrupole_coupling_size_MHz": 3.93, "highest_NQR_line_MHz": 1.16}, "Zn2": {"Vzz_1e21_V_per_m2": 8.89, "asymmetry": 0.19, "isotope": "67Zn", "quadrupole_coupling_size_MHz": 26.2, "highest_NQR_line_MHz": 7.81}}}, "structure": {"cell": {"a": 3.888, "b": 4.388, "c": 27.241}, "sites": [["Ca", "2a", 0, 0, 0], ["Ca", "4j", 0.5, 0, 0.3539], ["Au", "4i", 0, 0, 0.449], ["Au", "4j", 0.5, 0, 0.1907], ["Zn", "4i", 0, 0, 0.2542], ["Zn", "4j", 0.5, 0, 0.0972]], "relaxed_in": "r²SCAN", "starting_structure": "a calculated one from the Alexandria database"}, "ground_state": {"method": "r²SCAN", "program": "dft", "energy_above_hull_meV_per_atom": 25, "magnetic_order": "none"}, "notes_on_the_results": {"notes": ["By Löwdin's projections in the DFT code, Au1's d orbitals hold 9.75 electrons, and dxy + dx²−y² − (dxz + dyz)/2 − dz² is −0.03, with z along the axis of Vzz; Au2's d orbitals hold 9.75 electrons, and dxy + dx²−y² − (dxz + dyz)/2 − dz² is −0.01, with z along the axis of Vzz. These counts move charge from anions to cations, so they compare only between sites with like neighbours, and to about 0.03 electron. A positive imbalance makes Vzz more positive, but uneven p orbitals, which aren't counted, often outweigh it.", "The gradient at Au1 and Au2 is less sure than the known error says. Those of linear gold(I) were 11 to 38% too small, and those of square-planar gold(III) up to 1.9 mm/s off, most of all where the measured one is near zero.", "At Ca1, Ca2, Zn1 and Zn2, a coarser mesh of k-points may change the gradient by up to a quarter, or by 0.04 × 10²¹ V/m² where it is small.", "Where the asymmetry is near 1, Vzz's sign and axis say little.", "The remaining notes are on the crystal's structure and ground state.", "The crystal lies 25 meV per atom above another structure of this formula, one built by analogy with a form of Ca₃Au₄Cd₄, in space group Immm too but with its atoms arranged differently."]}, "run_times": {"this_property": ["r²SCAN single point with electric field gradients (11 atoms, 960 k-points): 95 s on 4 vCPUs (Intel Xeon).", "r²SCAN single point with electric field gradients on a coarser k-mesh as a check (11 atoms, 392 k-points): 46 s on 4 vCPUs (Intel Xeon).", "r²SCAN single point (11 atoms, 392 k-points): 60 s on 4 vCPUs (AMD EPYC).", "Together these used 13 vCPU-minutes."]}}